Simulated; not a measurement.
{"formula": "SrCuSeF", "space_group": "P4/nmm", "property": "dielectric response", "method": {"name": "r²SCAN perturbation theory, at 0 K", "program": "dft", "known_error": "In our tests against measurements, in r²SCAN, electronic permittivities over 5, in transition metals' compounds, were typically 16% too high (12 crystals), and static ones under 20 in those compounds were 13% off (10, mostly measured at room temperature)."}, "notes": ["Our six compounds of Cu had electronic permittivities 15 to 38% too high.", "The indices and the reflectance, at normal incidence, hold well below the gap and above the vibrations, and the polarisability is by Clausius and Mossotti's relation. A single permittivity is a mean over directions, and the single index and the reflectance follow from the mean electronic permittivity. The principal indices are listed lowest first, and the birefringence is their spread.", "Tensors have x along a and y in the plane of a and b, and a Born tensor is that of the atom at its site's listed position, with a row for each direction of the field.", "The listed frequencies are harmonic, at Γ and transverse, with each degenerate set given once. Stability away from Γ wasn't calculated.", "The remaining notes are on the crystal's structure and ground state.", "r²SCAN puts Cu's and Ag's filled d levels too high, so such a compound's gap is typically 0.6 to 1.1 eV too narrow, and can close."], "structure": {"origin_choice": 2, "cell": {"a": 4.051, "c": 8.842}, "sites": [["Sr", "2c", 0.25, 0.25, 0.3392], ["Cu", "2a", 0.75, 0.25, 0], ["Se", "2c", 0.25, 0.25, 0.8317], ["F", "2b", 0.75, 0.25, 0.5]], "relaxed_in": "r²SCAN", "starting_structure": "a calculated one from the Materials Project"}, "values": {"static_permittivity": 12.3, "electronic_permittivity": 5.33, "ionic_permittivity": 6.98, "refractive_index": 2.31, "principal_refractive_indices": [2.045, 2.43, 2.43], "birefringence": 0.385, "reflectance_below_the_gap": 0.156, "electronic_polarisability_Å3_per_formula_unit": 10.2, "static_permittivity_tensor": [[12.7, 0, 0], [0, 12.7, 0], [0, 0, 11.5]], "electronic_permittivity_tensor": [[5.9, 0, 0], [0, 5.9, 0], [0, 0, 4.18]], "born_charges_e": [{"site": "Sr", "mean": 2.82, "tensor": [[2.62, 0, 0], [0, 2.62, 0], [0, 0, 3.22]]}, {"site": "Cu", "mean": 0.83, "tensor": [[1.06, 0, 0], [0, 1.06, 0], [0, 0, 0.37]]}, {"site": "Se", "mean": -1.98, "tensor": [[-2.32, 0, 0], [0, -2.32, 0], [0, 0, -1.3]]}, {"site": "F", "mean": -1.66, "tensor": [[-1.35, 0, 0], [0, -1.35, 0], [0, 0, -2.29]]}], "infrared_active_frequencies_cm-1": [72, 99, 121, 139, 233, 296], "permittivity_that_each_adds": [0.01, 0.73, 3.24, 0.91, 1.29, 0.79], "other_optical_frequencies_cm-1": [41, 98, 113, 157, 161, 192, 233, 305], "highest_polar_longitudinal_frequency_cm-1": 381}, "ground_state": {"method": "r²SCAN", "program": "dft", "energy_above_hull_meV_per_atom": 0, "magnetic_order": "none"}, "notes_on_the_results": {"notes": ["Of the 6.98 that the ions add to the mean permittivity, 3.24 comes from the vibration at 121 cm⁻¹ (kinetic energy 68% Se, 16% Cu and 14% Sr), 1.29 from that at 233 cm⁻¹ (82% F and 18% Sr) and 0.91 from that at 139 cm⁻¹ (48% Se and 47% Cu). The lowest vibration that adds 0.1 or more is at 99 cm⁻¹ (53% Sr, 27% Cu and 16% Se), and adds 0.73. The polar vibrations' mean frequency, weighted by what each adds and taken over inverse squares, is 136 cm⁻¹.", "The lowest optical vibration's kinetic energy is 69% Cu and 28% Se, and the highest one's 97% F.", "The structure's symmetry forbids piezoelectricity."]}, "run_times": {"this_property": ["r²SCAN DFPT Γ-point phonons, permittivity and Born charges with their ground state (8 atoms, 100 k-points, 400-point k-mesh for the field's response in a reduced basis): 2.4 min on 16 vCPUs (Intel Xeon)."]}}